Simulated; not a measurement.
{"formula": "Li4CoH6", "space_group": "P4/mnc", "property": "orbital make-up of the electronic states", "method": {"name": "r²SCAN, with Löwdin's projections of the states", "program": "our DFT code", "known_error": "In our tests on 61 crystals, our DFT code and VASP agreed within 0.05 eV on a centre and 1 point on a share nine times in ten, but another choice of orbitals often changes a share by 10 to 60% of itself, and typically moves a centre by 0.1 eV, or by 0.3 for an early metal's d and 0.7 for a metal's p."}, "notes": ["Our DFT code projects the states on free atoms' orbitals, made orthogonal by Löwdin's method, and our own script averages over energy, so counts and shares are approximate.", "A shell's centre is the mean energy of the middle 80% of its filled states, over all its element's atoms, and its marks are the means around their 10% and 90% points. Its count includes its share of the bonds, so a formally empty shell has one too.", "Energies are from the Fermi level, and states are counted down to −12 eV. A shell may have gaps between its marks, so its centre is a mean and needn't be a level. Weight in a distant band can pull a mark far out, and the centre too.", "Densities of states are of both spins, and are converged to about 5%, except beside narrow peaks and in dips. Those at the Fermi level are averaged over about 0.1 eV, so beside a steep edge they take in its tail.", "The rest of the states lies in shells that aren't named, such as most elements' outer s, or in no orbital, as between the atoms. Most metals' empty p shells aren't projected on, so their neighbours' counts and shares take in part of that weight.", "The remaining notes are on the crystal's structure and ground state.", "r²SCAN can give a metal moments that are too large, or that the real one lacks, and can choose the wrong order.", "r²SCAN puts the magnetic metals Cr, Fe and Co too low in energy beside many of their compounds, so this crystal's energy above the hull may be too high."], "caution": "The crystal's structure or ground state is in some doubt; see the notes after the results.", "structure": {"cell": {"a": 5.639, "c": 5.733}, "sites": [["Li", "8g", 0.2, 0.7, 0.25], ["Co", "2a", 0, 0, 0], ["H", "4e", 0, 0, 0.2771], ["H", "8h", 0.0566, 0.2791, 0]], "relaxed_in": "r²SCAN", "starting_structure": "a calculated one from the Alexandria database"}, "values": {"filled_shells": {"Co 3d": {"electrons_per_atom": 8.1, "centre_eV": -3.29, "lower_mark_eV": -5.8, "upper_mark_eV": -2.3}, "H 1s": {"electrons_per_atom": 1.4, "centre_eV": -5.79, "lower_mark_eV": -8.3, "upper_mark_eV": -4.4}}, "states_at_the_fermi_level_per_eV_per_atom": 0.068, "mean_states_per_eV_per_atom_in_ranges_from_the_fermi_level": {"−1.5 to 0 eV": 0.061, "−0.3 to 0 eV": 0.071, "0 to 0.3 eV": 0.1, "0 to 1.5 eV": 0.15}, "shares_at_the_fermi_level_percent": {"Co 3d": 42, "H 1s": 38, "the rest": 20}, "states_at_the_fermi_level_per_eV_per_atom_of_its_element": {"Co 3d": 0.32, "H 1s": 0.048}}, "ground_state": {"method": "r²SCAN", "program": "our DFT code", "energy_above_hull_meV_per_atom": 36, "magnetic_order": "antiferromagnetic", "kind_of_order_is_decided_in_this_method": false}, "notes_on_the_results": {"notes": ["Within 1.5 eV of the Fermi level the density of states, per eV and atom and averaged over about 0.1 eV, is highest (0.20) at +0.50 eV. It stays above half of that from +0.18 to +0.97 eV. Unaveraged, it is under 0.002, as in a gap or a very light band, from about −2.66 to −1.01 eV.", "The remaining notes are on the crystal's structure and ground state.", "The magnetic order is undecided, since the lowest states are too close to rank with confidence.", "The ground state's Fermi level lies about 1.0 eV above a gap of about 1.6 eV, with 2 electrons between them for every 22 atoms."]}, "run_times": {"this_property": ["Our DFT code, r²SCAN single point with density of states (22 atoms, 294 k-points, 12×12×12 k-mesh for the density of states, spin-polarised): 44 s on 16 vCPUs (AMD EPYC)."]}}